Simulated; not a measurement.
{"material": "amorphous Al₇₃Si₂₇ oxynitride with 47% N", "family": "silicate glasses and oxynitrides", "design": {"base": "Al", "second": "Si", "second_percent": 27, "third": null, "third_percent": 0, "fourth": null, "fourth_percent": 0, "nitrogen": 47}, "nominal_atomic_percent": {"Al": 31.41, "N": 26.78, "O": 30.19, "Si": 11.62}, "method": "One cell of this glass, which learned potentials quenched from the melt and DFT then relaxed. One cell's values scatter about the glass's. Springs kept the hot anions from pairing. So fast a quench leaves more disorder than a real glass has, and the composition may really crystallise or unmix. VASP then calculated the cells in r²SCAN+rVV10 at one k-point, without spin. A cell counts as relaxed if no force is over 0.15 eV/Å. A learned potential proposes how the ions follow a strain or a field, and directions in which it slides are pinned. That can leave one cell's modulus a fifth too high. The moduli are Voigt's averages, an upper bound. Neighbours are counted within 1.32 times the cation's usual distance to its three nearest anions, and their means are over the cations. The mean bond length averages each kind of bond's median. The formation energy is from the elements' crystals and molecules, whose runs had their own cutoff and k-meshes, with no correction. The electrons' responses are plain r²SCAN's. The spectrum is of independent electrons on a finer mesh, with the empty bands raised by HSE06's shift. Tauc's line is fitted where α is 30,000 to 200,000 per cm, and no gap is given where it ends well below the cells' lowest transitions. The index is at 633 nm, from ε∞ in a finite field, with that spectrum's dispersion.", "check_against_measurements": {"summary": "Against measurements on dense films and bulk glasses of oxides and oxynitrides, this method's mean error, and its root-mean-square error in a change, were: density 1% low and 5% (45 cases); Young's modulus 18% low and 21% (29 cases); index 1% high and 3% (34 cases); dielectric constant κ 3% low and 37% (76 cases); Tauc gap 13% low and 23% (31 cases, and 1 with no value). Over amorphous materials of all sorts, they were 1% high and 2% for 50 bond lengths, and 1% high and 13% for 53 coordination numbers. No formation energy or thermal conductivity was compared.", "properties": {"density": {"bar": "met", "least_change_taken_as_resolved": "12%"}, "Young's modulus": {"bar": "missed, with an error in a change of 21% (23% among films), against a bar of 11% and 64% for predicting no change", "least_change_taken_as_resolved": "26%"}, "refractive index": {"bar": "missed, with an error in a change of 4.1% among films, against a bar of 3.5% and 19% for predicting no change", "least_change_taken_as_resolved": "7%"}, "dielectric constant κ": {"bar": "missed, with an error in a change of 37% (45% among films), against a bar of 15% and 90% for predicting no change", "least_change_taken_as_resolved": "57%"}, "Tauc gap": {"bar": "missed, with an error in a change of 23%, against a bar of 9% and 39% for predicting no change", "least_change_taken_as_resolved": "26%"}, "mean bond length": {"bar": "missed, with an error in a change of 2.7% among films, against a bar of 2% and 22% for predicting no change", "least_change_taken_as_resolved": "4%"}, "mean coordination number": {"bar": "missed, with an error in a change of 13% (15% among films), against a bar of 10% and 69% for predicting no change", "least_change_taken_as_resolved": "17%"}}}, "atoms_in_the_cell": {"Al": 32, "N": 26, "O": 31, "Si": 11}, "density_g_per_cm3": 3.07, "youngs_modulus_gpa": 206.124, "mean_coordination": 4.186, "mean_bond_length_angstrom": 1.807, "formation_energy_ev_per_atom": -2.243, "bulk_modulus_gpa": 151.388, "shear_modulus_gpa": 80.955, "failures": [], "structure_from_the_learned_potential": {"cubic_cell_side_angstrom": 10.331, "positions_angstrom": {"Al": [[9.615, 7.934, 6.387], [2.981, 9.125, 2.18], [5.76, 2.9, 1.903], [1.105, 5.613, 1.358], [4.598, 4.784, 4.726], [7.397, 6.062, 7.262], [7.239, 6.393, 4.267], [9.845, 4.118, 5.902], [8.689, 4.257, 8.521], [1.622, 2.173, 4.942], [8.469, 9.707, 4.29], [7.432, 0.688, 1.787], [0.131, 0.068, 1.082], [6.274, 8.392, 5.719], [3.645, 3.501, 9.768], [6.215, 2.151, 9.203], [1.885, 7.432, 7.116], [10.307, 0.712, 6.258], [0.467, 7.716, 9.885], [6.81, 3.691, 5.834], [6.508, 5.129, 10.134], [3.629, 6.648, 0.16], [1.183, 9.191, 4.175], [8.579, 4.543, 2.084], [5.778, 7.836, 2.008], [4.425, 8.848, 7.856], [5.121, 0.205, 0.741], [3.203, 9.859, 5.745], [8.035, 7.332, 10.228], [5.901, 1.008, 4.715], [9.056, 1.137, 9.224], [1.116, 9.631, 8.388]], "N": [[8.67, 0.792, 3.208], [1.505, 0.316, 5.341], [4.452, 8.19, 6.064], [7.841, 7.271, 5.9], [0.953, 7.543, 5.429], [6.273, 1.634, 0.583], [8.434, 6.16, 2.967], [1.256, 9.96, 2.458], [3.517, 0.336, 1.429], [2.728, 5.732, 7.554], [2.305, 2.403, 3.204], [1.888, 3.664, 9.372], [5.69, 7.39, 3.805], [7.965, 5.934, 9.051], [3.087, 8.807, 3.975], [9.997, 2.312, 5.369], [9.588, 7.488, 0.879], [0.983, 1.706, 0.814], [0.27, 7.9, 8.032], [3.228, 6.024, 4.525], [2.657, 9.247, 7.54], [4.568, 5.124, 9.716], [4.449, 0.965, 5.894], [2.413, 2.964, 6.59], [10.15, 4.394, 1.018], [8.19, 4.424, 6.699]], "O": [[7.884, 8.849, 9.371], [6.91, 4.227, 1.36], [0.865, 6.631, 2.885], [9.243, 9.673, 5.902], [4.522, 2.422, 8.455], [1.838, 6.714, 0.123], [8.834, 0.465, 0.512], [2.635, 4.955, 1.844], [6.024, 1.571, 3.054], [4.62, 3.86, 3.221], [5.627, 5.875, 7.234], [6.366, 4.948, 4.697], [4.027, 7.797, 1.442], [6.976, 3.665, 9.014], [9.527, 2.833, 9.34], [6.35, 9.496, 1.648], [6.513, 6.851, 0.722], [0.707, 4.837, 4.825], [7.407, 0.949, 8.463], [6.247, 9.128, 7.355], [0.931, 9.425, 10.109], [9.579, 8.543, 3.563], [4.03, 2.991, 1.085], [10.284, 0.608, 8.04], [8.554, 3.525, 3.486], [5.002, 3.543, 6.08], [5.272, 9.908, 9.356], [6.762, 9.777, 4.733], [0.226, 4.5, 7.501], [7.294, 2.082, 5.274], [4.263, 7.436, 8.939]], "Si": [[4.088, 7.544, 4.535], [0.544, 3.153, 0.06], [1.828, 4.221, 7.73], [4.32, 5.938, 8.162], [3.221, 3.587, 2.426], [8.696, 2.128, 4.211], [6.791, 9.745, 8.707], [1.495, 6.197, 4.483], [2.118, 1.142, 1.991], [4.014, 2.364, 6.755], [9.586, 7.254, 2.546]]}}, "structure_relaxed_by_dft": {"cubic_cell_side_angstrom": 10.321, "positions_angstrom": {"Al": [[9.614, 7.931, 6.375], [2.972, 9.109, 2.186], [5.754, 2.888, 1.893], [1.115, 5.603, 1.36], [4.591, 4.772, 4.715], [7.4, 6.062, 7.267], [7.24, 6.383, 4.27], [9.834, 4.122, 5.9], [8.683, 4.248, 8.51], [1.625, 2.167, 4.934], [8.452, 9.693, 4.292], [7.424, 0.69, 1.796], [0.127, 0.041, 1.076], [6.262, 8.375, 5.712], [3.64, 3.482, 9.759], [6.209, 2.147, 9.182], [1.896, 7.433, 7.108], [10.29, 0.718, 6.251], [0.468, 7.71, 9.87], [6.797, 3.694, 5.834], [6.504, 5.121, 10.111], [3.62, 6.632, 0.178], [1.181, 9.187, 4.173], [8.563, 4.54, 2.075], [5.778, 7.821, 2.012], [4.415, 8.839, 7.855], [5.117, 0.195, 0.74], [3.201, 9.844, 5.733], [8.021, 7.33, 10.224], [5.898, 1.01, 4.709], [9.047, 1.132, 9.22], [1.119, 9.629, 8.375]], "N": [[8.667, 0.792, 3.213], [1.502, 0.321, 5.339], [4.447, 8.158, 6.072], [7.842, 7.265, 5.899], [0.958, 7.547, 5.418], [6.271, 1.622, 0.574], [8.421, 6.161, 2.955], [1.252, 9.942, 2.454], [3.516, 0.329, 1.432], [2.728, 5.729, 7.542], [2.294, 2.399, 3.194], [1.886, 3.649, 9.357], [5.696, 7.392, 3.815], [7.982, 5.926, 9.054], [3.088, 8.805, 3.981], [9.993, 2.32, 5.362], [9.572, 7.534, 0.885], [0.975, 1.698, 0.807], [0.272, 7.894, 8.019], [3.223, 6.013, 4.509], [2.653, 9.239, 7.522], [4.558, 5.114, 9.708], [4.439, 0.963, 5.875], [2.409, 2.966, 6.573], [10.138, 4.397, 1.016], [8.183, 4.428, 6.691]], "O": [[7.87, 8.835, 9.35], [6.897, 4.219, 1.351], [0.863, 6.63, 2.874], [9.238, 9.665, 5.895], [4.512, 2.414, 8.439], [1.828, 6.704, 0.124], [8.824, 0.462, 0.518], [2.651, 4.953, 1.828], [6.03, 1.568, 3.049], [4.622, 3.848, 3.213], [5.638, 5.874, 7.255], [6.357, 4.949, 4.699], [4.022, 7.781, 1.462], [6.965, 3.661, 8.998], [9.515, 2.831, 9.328], [6.348, 9.481, 1.653], [6.497, 6.839, 0.716], [0.691, 4.846, 4.817], [7.402, 0.952, 8.445], [6.233, 9.126, 7.339], [0.939, 9.415, 10.09], [9.564, 8.529, 3.576], [4.028, 2.972, 1.081], [10.267, 0.606, 8.029], [8.537, 3.526, 3.479], [4.993, 3.542, 6.078], [5.262, 9.901, 9.345], [6.749, 9.768, 4.738], [0.226, 4.507, 7.496], [7.285, 2.085, 5.277], [4.253, 7.432, 8.948]], "Si": [[4.087, 7.537, 4.533], [0.542, 3.152, 0.059], [1.827, 4.219, 7.719], [4.315, 5.937, 8.163], [3.221, 3.577, 2.42], [8.69, 2.132, 4.21], [6.78, 9.739, 8.689], [1.495, 6.198, 4.477], [2.113, 1.135, 1.979], [4.003, 2.356, 6.74], [9.573, 7.257, 2.542]]}}, "run_times": ["melt and quench on the learned potential PET-MAD-S 1.6 (with VASP's single points, to correct its pressure), 6 runs (100 to 102 atoms): 4,621 to 5,449 s each on 4 vCPUs (AMD EPYC).", "r²SCAN+rVV10 relaxation in VASP, 6 runs (100 to 102 atoms): 217 to 422 s each on 16 vCPUs (AMD EPYC).", "r²SCAN response to a field in VASP, 4 runs (100 to 102 atoms): 542 to 831 s each on 16 vCPUs (AMD EPYC).", "r²SCAN+rVV10 force constants in VASP, 4 runs (100 to 102 atoms): 393 to 699 s each on 16 vCPUs (AMD EPYC).", "r²SCAN+rVV10 elastic constants in VASP, 6 runs (100 to 102 atoms): 526 to 967 s each on 16 vCPUs (AMD EPYC).", "HSE06 levels in VASP, 4 runs (100 to 102 atoms): 86 to 131 s each on 16 vCPUs (AMD EPYC).", "r²SCAN optical spectrum in VASP, 4 runs (100 to 102 atoms): 351 to 581 s each on 16 vCPUs (AMD EPYC)."]}